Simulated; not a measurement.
{"formula": "InTe", "space_group": "Fm-3m", "property": "core-level shift in X-ray photoemission", "of": {"line": "Te 3d", "reference": "NiTe₂, in space group 164"}, "method": {"name": "r²SCAN without spin–orbit coupling, with a core electron lifted to the Fermi level on one atom in a supercell of 32 atoms, and the valence electrons relaxed (ΔSCF). Our own script subtracts the reference crystal's result", "program": "VASP 6.6.1", "known_error": "In our tests on 43 lines of metals it missed the measured shifts by 0.3 eV on average, and Pd's and Pt's in intermetallics were about 0.6 too high."}, "notes": ["A positive shift is a higher binding energy than the reference's. The initial-state part is from the level's depth in the ground state, and the screening part is positive where the hole is screened less well than in the reference. Satellites, vibrations and surfaces are left out.", "The level's depth is from the crystal's own cell, and the screening part from two runs of the supercell with the same settings, with the hole and without. There the hole's atom is a species of its own, and the others may have softer PAW files.", "The reference was calculated at its measured structure.", "The remaining notes are on the crystal's structure and ground state.", "The measured crystal that matches it was made under high pressure, and may be only metastable at normal pressure.", "A real form can lie above another if it is made at high pressure or temperature. DFT can also misrank two forms, as r²SCAN puts rutile above anatase, and hcp Co above bcc."], "caution": "The crystal's structure or ground state is in some doubt; see the notes after the results.", "values": {"binding_energy_from_the_fermi_level_eV": 572.68, "binding_energy_shift_eV": 0.06, "initial_state_part_eV": -0.24, "screening_part_eV": 0.3, "counted_from": "the Fermi level", "reference_counted_from": "the Fermi level"}, "structure": {"cell": {"a": 6.19}, "sites": [["In", "4a", 0, 0, 0], ["Te", "4b", 0.5, 0.5, 0.5]], "relaxed_in": "r²SCAN+rVV10", "starting_structure": "a measured one from the Crystallography Open Database"}, "ground_state": {"method": "r²SCAN+rVV10", "program": "our DFT code", "energy_above_hull_meV_per_atom": 48, "magnetic_order": "none"}, "notes_on_the_results": {"notes": ["The remaining notes are on the crystal's structure and ground state.", "The crystal lies 48 meV per atom above another structure of this formula, one built by analogy with a form of InSe, in space group R3m."]}, "run_times": {"this_property": ["VASP, r²SCAN ground state with its core levels, 2 runs: 21 s (2 atoms, 15×15×15 k-mesh) and 87 s (3 atoms, 3,757 k-points) on 16 vCPUs.", "VASP, r²SCAN ΔSCF core-level binding energy from a ground state and a core-hole run, 2 runs: 2.0 min (32 atoms, 3×3×3 k-mesh) and 10 min (54 atoms, 25 k-points) on 16 vCPUs.", "Together these used 3.7 vCPU-hours.", "Its runs, timed or not, include those on its reference."]}}